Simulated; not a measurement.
{"formula": "HfO2", "space_group": "P2_1/c", "property": "point defect", "of": {"defect": "interstitial Ta"}, "method": {"name": "r²SCAN supercell at one k-point, searched from several starting structures in PBEsol, relaxed in VASP, given its energies by single points in our DFT code, corrected for its size, and set against HSE06's band edges, with VASP's changes of energy in a larger supercell of 144 atoms", "program": "VASP 6.6.1 for the supercells' structures, with our DFT code for their energies, our DFT code for the band edges and the permittivity, and pydefect 0.10.1 for the correction", "known_error": "Twenty-nine levels of Ti to Cu, nearly all in tetrahedral semiconductors, were 0.2 eV from measured ones on average, but both in gaps of over 3.5 eV were 0.8 too high; formation energies were 0.5 eV off for Schottky and Frenkel pairs, nearly all in halides, and a like calculation of neutral oxygen vacancies was 0.8 eV off; those tests had no larger supercell and no 4d or 5d guest. All those tests but the oxygen vacancies' had VASP's energies for the supercells, and not our DFT code's. The cells weren't relaxed again in our DFT code, which would usually change the energies only slightly. A capture's relaxation and emission peak are more sensitive to that."}, "notes": ["Charges from +5 to −1 were calculated, in a supercell of 72 atoms whose images lie 9.5 Å apart. There, at one mean-value k-point, away from Γ, VASP relaxed 42 defect structures with PBEsol, and then, with r²SCAN, the best at each charge that the defect held. A relaxation stops, often at its first step in the second functional, once it is predicted to gain under 4 meV more in the first or 8 meV in the second, and that gain is counted. One that runs out of steps may have up to 50 meV left. The size correction (after Kumagai and Oba) uses a static permittivity of 15 to 20 by axis.", "Spin–orbit coupling is left out, though it is strong in the 5d shell of Ta, so any level or spin that involves that shell is less sure.", "The remaining notes are on the crystal's structure and ground state.", "The gap in r²SCAN is typically 20 to 30% too narrow, by our tests."], "structure": {"cell": {"a": 5.115, "b": 5.181, "c": 5.296, "beta": 99.48}, "sites": [["Hf", "4e", 0.2238, 0.0419, 0.2918], ["O", "4e", 0.0519, 0.7424, 0.5216], ["O", "4e", 0.4302, 0.1667, 0.6556]], "relaxed_in": "r²SCAN", "starting_structure": "a measured one from the Crystallography Open Database"}, "values": {"host_band_gap_eV": 5.69, "stable_charges": [5, 4, 3, 2, 1, 0, -1], "transition_levels": [{"charges": "+5/+4", "above_valence_band_eV": 2.25, "below_conduction_band_eV": 3.44}, {"charges": "+4/+3", "above_valence_band_eV": 3.06, "below_conduction_band_eV": 2.63}, {"charges": "+3/+2", "above_valence_band_eV": 3.29, "below_conduction_band_eV": 2.4}, {"charges": "+2/+1", "above_valence_band_eV": 4.16, "below_conduction_band_eV": 1.52}, {"charges": "+1/0", "above_valence_band_eV": 4.35, "below_conduction_band_eV": 1.34}, {"charges": "0/-1", "above_valence_band_eV": 4.91, "below_conduction_band_eV": 0.78}], "formation_energy_with_fermi_level_at_valence_band_top_eV": {"+5": -10.49, "+4": -8.25, "+3": -5.19, "+2": -1.9, "+1": 2.26, "0": 6.61, "-1": 11.52}, "formation_energy_with_fermi_level_in_mid_gap_eV": 3.13, "growth_for_these_energies": {"favours_the_defect": "most", "chemical_potentials_from_elements_at_0_K_eV": {"Ta": 0.0}, "in_equilibrium_with": ["elemental Ta"]}, "unpaired_electrons": {"+5": 0, "+4": 1, "+3": null, "+2": 1, "+1": 0, "0": 1, "-1": 0}, "capture_of_a_carrier": {"charge_before": 3, "captures": "hole", "zero_phonon_line_eV": 3.06, "relaxation_energy_eV": 1.04, "mean_phonon_energy_meV": null, "huang_rhys_factor": null, "classical_barrier_to_nonradiative_capture_eV": null, "emission_peak_if_radiative_eV": 2.01, "emission_width_at_300_K_eV": 0.65}}, "ground_state": {"method": "r²SCAN", "program": "our DFT code", "energy_above_hull_meV_per_atom": 0, "magnetic_order": "none"}, "notes_on_the_results": {"notes": ["Aligned by the mean electrostatic potential, HSE06's valence-band top lies 0.69 eV below r²SCAN's, and its conduction-band bottom 0.45 eV above r²SCAN's, whose gap is 4.55 eV with the supercell's settings. These values leave out spin–orbit coupling, which hardly changes the ground state's gap. Unless it is said below, a deep level stays put while those edges move, so its depth changes by that edge's shift.", "The formation energies and levels are from single points in our DFT code with r²SCAN, at the same k-point, on the structures that VASP relaxed: the perfect cell's and the defect's at charges of +5, +4, +3, +2, +1, 0 and −1. The elements' energies are our DFT code's too, as the chemical potentials are. The structures, the spins, the orbitals that decide which states count, the changes in the larger supercell and the relaxation that follows a capture are VASP's. So are r²SCAN's own gap and band edges above, and the energy by which the perfect crystal traps a carrier, which therefore compares only roughly with the energies here.", "With r²SCAN, VASP also relaxed the states that are stable or nearly so in a larger supercell, of 144 atoms whose images lie 12.4 Å apart, and corrected them likewise. That changed their energies by −0.14 eV at +5, −0.08 eV at +4, −0.08 eV at +3, −0.04 eV at +2, −0.03 eV at +1, −0.04 eV at 0 and −0.01 eV at −1. The results include those changes, while the structures, the relaxation that follows a capture and any other state's energy are the first cell's. Counting from the valence-band top, the first cell alone gave (+5/+4) at 2.19 eV; (+4/+3) at 3.05 eV; (+3/+2) at 3.26 eV; (+2/+1) at 4.15 eV; (+1/0) at 4.35 eV; (0/−1) at 4.88 eV.", "At a charge of +3, with two unpaired electrons and 56% of the atoms' spin on one Ta, it has 7 O at 2.02 to 2.37 Å. At a charge of +2, with one unpaired electron and 56% of the atoms' spin on one Ta, it has 7 O at 2.09 to 2.40 Å and 1 Hf at 2.52 Å. At a charge of +4, with one unpaired electron and 83% of the atoms' spin on one Ta and one Hf, it has 7 O at 1.97 to 2.35 Å. At a charge of +1, it has 7 O at 2.12 to 2.36 Å. At a charge of +5, it has 6 O at 1.91 to 2.23 Å.", "At a charge of +3 the defect can capture a hole from the valence-band top, which frees 3.06 eV. The atoms then move, and give 1.04 eV to phonons, so the emission peaks at 2.01 eV. Of that relaxation, 0.37 eV is the correction for the cell's size, mostly for the ions' polarisation beyond it. The motion and its forces are only those within the cell. By the forces that set off that motion, the phonons' mean energy is 59 meV, and so the Huang–Rhys factor is 18. That makes the band 0.58 eV wide at half its height in the cold, and 0.65 eV at 300 K. The two states' parabolas cross 0.97 eV up, which is the classical barrier to capture without light. Any error in HSE06's gap passes into these energies. The atoms' path between the two charges isn't known, so the phonons' energy, the Huang–Rhys factor and the barrier can't be trusted. This isn't the light of a transition within Ta's own d or f shells, which wasn't calculated. The hole is taken from its band's edge, though by this method it first traps itself in this crystal, by 0.40 eV, which would lower the zero-phonon line by as much. In our tests in GaN, this method's emission peaks were 0.15 to 0.9 eV too low.", "Where Ta has a partly filled d or f shell, its levels are less sure, since r²SCAN misplaces such a shell. The spin isn't settled, since in the first supercell, with no unpaired electrons the charge of +3 lies only about 0.02 eV higher than with two. At a charge of +5 the correction for the cell's size is 3.6 eV. It takes the charge as a point, and hasn't been tested here at so high a charge, so what rests on that state is less sure than usual.", "With the Fermi level less than 2.10 eV above the valence-band top its energy is below zero, so it would form until it had pushed the Fermi level back.", "The size correction reaches 3.6 eV in the first supercell, so the energy at a charge of +5, +4 and +3 is less sure. The charges +3 and +1 are stable by 0.12 eV at most, which is within this method's error, so they may not all be stable. Its structure at a charge of 0 and −1 isn't described here, and may differ by bonds that are broken or made. Each charge's spin was chosen at a k-point that splits degenerate levels, and in PBEsol unless another came close there, so a higher one may be the true one. Only its likeliest places were calculated, so a lower one may have been missed. Only the nearest neighbours are listed, so longer bonds may be left out. HSE06 often makes so wide a gap too narrow, by a few tenths of an eV or, in the widest, by over 2 eV, so levels may lie further from one edge or both than is given, and one just inside the true gap may be missed. The edges' error also passes into the formation energies of charged states, and of those with a shallow or localised carrier.", "The functionals r²SCAN, HSE06 and DD-RSH-CAM agree that this defect can turn positive (a donor level) or negative (an acceptor level), and that it is stable at a charge of +5, +4, +3, +2, +1, 0 and −1. A level counts here however deep it is, and needn't dope the crystal. Of the levels that can be compared, (+5/+4) differs most: r²SCAN, HSE06 and DD-RSH-CAM put it 40%, 37% and 41% of the way up their gaps, and differ by 4% of the gap. These results aren't independent: each hybrid starts from r²SCAN's structures and spins and tries no other charge, and r²SCAN takes HSE06's band edges. The programs differ too, since r²SCAN's energies are our DFT code's and a hybrid's are VASP's, which can account for part of any disagreement. In r²SCAN, the two programs put this defect's levels up to 0.11 eV apart, or 1.9% of the gap."]}, "run_times": {"this_property": ["Our DFT code, r²SCAN single point, 9 runs: from 15 s (12 atoms, 72 k-points) to 95 s (73 atoms, 1 k-point, spin-polarised, charged cell) on 4 vCPUs (Intel Xeon), summing to 6.4 min.", "Our DFT code, HSE06 single point with band energies (12 atoms, 40 k-points, bands at 5 k-points): 63 s on 16 vCPUs (Intel Xeon).", "Our DFT code, r²SCAN single point with band energies (12 atoms, 126 k-points, bands at 4 k-points): 15 s on 4 vCPUs (Intel Xeon).", "Our DFT code, r²SCAN DFPT Γ-point phonons, permittivity and Born charges with their ground state (12 atoms, 72 k-points, further k-points of its own for the field's response): 29 s on 16 vCPUs (Intel Xeon).", "pydefect, finite-size charge corrections, 55 runs: 2 to 3 s each on 4 vCPUs, summing to 2.0 min.", "Its runs, timed or not, include those on the perfect crystal, and any on an element, but not those behind its hull of competing phases."]}}